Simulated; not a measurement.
{"material": "Ni₅Ga₃ on Si(111)", "family": "metallic compounds on silicon and germanium", "design": {"semiconductor": "Si", "face": "(111)", "contact": "Ni5Ga3"}, "name": "Ni₅Ga₃ on Si(111)", "semiconductor": "Si", "semiconductor_face": "(111)", "contact": "Ni5Ga3", "contact_structure": "relaxed from COD 1523251", "contact_space_group": "Cmmm", "spin": "none, so any magnetic order is left out", "terminating_element": null, "segregated_element": null, "method": "Periodic cells of alternating semiconductor and contact, each with two interfaces and its own orientation of the contact, which takes the strain. The learned potential PET-MAD chose each cell's endings and arrangement. Our DFT code then relaxed all but the semiconductor's middle in r²SCAN (PAW, 480 eV). A barrier joins r²SCAN's Fermi level to the bulk's HSE06 band edges through the electrostatic potential in that middle, with spin–orbit coupling in the valence edge. It and the interface energy are means of the cell's two interfaces. The interface energy is against the bulk semiconductor and the strained contact, whose strain energy is the learned potential's, at the chemical potentials given, which are in the middle of any range that is left free, and against the pure element for any added atoms. That with no reservoir has each cell at the potentials that favour it least, of those that the two crystals allow. A relaxation has settled once its forces are under 0.12 eV/Å and the next step promises under 0.03 eV, or once they are under 0.35 eV/Å and two steps have gained under 0.03 eV.", "check_against_measurements": {"summary": "This method failed its comparison with measurements on such contacts. Against published barriers of 12 compound contacts on Si and Ge, half of them sputtered nitrides and most with one reading, it was 0.30 eV off (root mean square). The difference between two contacts was 0.36 eV off, which is worse than the 0.26 eV of predicting none, and had the right sign in only 7 of 18 pairs that differ by 0.2 eV or more. Three of the nitrides, including the worst miss, had an amorphous layer at the interface, which the calculation lacks, but it fails without them too. SiGe and interface energies are unchecked. So these values are this method's, and aren't known to be a real contact's.", "properties": {}}, "notes": ["every interface is clean and at 0 K; the search lets the outer 3 to 4 Å of each crystal mix, which for a reactive metal can take up most or all of the contact, as that may be only 11 Å thick", "the search is short and can miss the lowest arrangement, and the barriers have no image lowering or band bending", "the k-mesh is shifted to leave out the zone's centre, so states at a band's very edge aren't sampled; a negative barrier means that the Fermi level lies in the band, and its size is rough", "VASP supplied the band edges' small steps from the k-mesh to the true extrema, and the spin–orbit shift"], "caution": "Some of these results are doubtful; see the notes after them.", "electron_barrier_eV": 0.53, "hole_barrier_eV": 0.58, "hse06_band_gap_eV": 1.12, "interface_energy_J_per_m2": 0.4, "interface_energy_with_no_reservoir_J_per_m2": 0.65, "values_are": "means over the cells", "cells_without_a_result": 0, "barrier_standard_error_eV": 0.1, "barrier_standard_error_is": "from the 0.14 eV by which such a contact's cells usually scatter", "chemical_potentials_against_the_elements_eV": {"Si": 0.0, "Ni": -0.29, "Ga": -0.48}, "cells": [{"contact_face": "(010)", "contact_strains_percent": [4.0, -0.4], "area_angstrom2": 51.3, "formula": "Ga24Ni46Si60", "electron_barrier_eV": 0.52, "hole_barrier_eV": 0.6, "interface_energy_J_per_m2": 0.27, "k_mesh": [4, 4, 1], "largest_force_eV_per_angstrom": 0.067, "relaxation_settled": true, "thickest_mixed_layer_angstrom": 1.2, "contact_atoms": 70, "contact_atoms_over_3.6_angstrom_from_the_semiconductors": 42, "structure_from_the_learned_potential": {"lattice_angstrom": [[7.693, 0.0, 0.0], [-3.846, 6.662, 0.0], [3.832, -1.49, 38.99]], "species": ["Ga", "Ga", "Ni", "Ni", "Ni", "Ni", "Ga", "Ga", "Si", "Si", "Ni", "Ni", "Ni", "Ni", "Ni", "Ni", "Si", "Si", "Si", "Si", "Si", "Si", "Si", "Si", "Si", "Si", "Si", "Si", "Si", "Si", "Si", "Si", "Si", "Si", "Si", "Si", "Si", "Si", "Si", "Si", "Si", "Si", "Si", "Si", "Si", "Si", "Si", "Si", "Si", "Si", "Si", "Si", "Si", "Si", "Si", "Si", "Si", "Si", "Si", "Si", "Si", "Si", "Si", "Si", "Si", "Si", "Si", "Si", "Si", "Si", "Si", "Si", "Si", "Si", "Ni", "Ni", "Ni", "Ni", "Ga", "Ga", "Ni", "Ni", "Ga", "Ga", "Ni", "Ni", "Ni", "Ni", "Ga", "Ga", "Ga", "Ga", "Ni", "Ni", "Ni", "Ni", "Ni", "Ni", "Ga", "Ga", "Ni", "Ni", "Ni", "Ni", "Ga", "Ga", "Ga", "Ga", "Ni", "Ni", "Ni", "Ni", "Ni", "Ni", "Ga", "Ga", "Ni", "Ni", "Ni", "Ni", "Ga", "Ga", "Ga", "Ga", "Ni", "Ni", "Ni", "Ni", "Ni", "Ni"], "cartesian_positions_angstrom": [[3.8, 5.689, -14.537], [0.053, 5.688, -14.535], [5.772, 0.765, -14.197], [-1.922, 4.1, -14.178], [1.925, 3.96, -14.152], [1.925, 1.032, -14.141], [3.889, 2.463, -13.902], [-0.037, 2.464, -13.902], [-1.919, 5.876, -12.803], [1.929, 5.627, -12.562], [-0.142, 0.344, -12.467], [3.997, 0.344, -12.466], [5.773, 2.485, -12.247], [3.87, 4.494, -11.936], [-0.008, 4.494, -11.934], [1.927, 1.17, -11.448], [3.861, 2.237, -11.18], [-0.006, 2.238, -11.185], [1.93, 3.575, -10.712], [-1.914, 3.957, -10.513], [-0.632, 6.198, -10.457], [-3.201, 6.197, -10.456], [1.928, 3.408, -8.314], [-1.918, 3.362, -8.239], [-3.806, 6.632, -8.234], [-0.027, 6.632, -8.234], [5.776, 1.102, -7.541], [1.929, 1.165, -7.48], [3.849, 4.439, -7.426], [0.007, 4.439, -7.425], [1.923, 1.11, -5.104], [0.0, 4.442, -5.104], [5.77, 1.11, -5.104], [3.846, 4.442, -5.104], [3.846, 2.221, -4.318], [1.923, 5.552, -4.318], [0.0, 2.221, -4.318], [-1.923, 5.552, -4.318], [3.846, 2.221, -1.963], [1.923, 5.552, -1.963], [0.0, 2.221, -1.963], [-1.923, 5.552, -1.963], [-1.923, 3.331, -1.178], [-3.846, 6.662, -1.178], [1.923, 3.331, -1.178], [0.0, 6.662, -1.178], [-1.923, 3.331, 1.178], [-3.846, 6.662, 1.178], [1.923, 3.331, 1.178], [0.0, 6.662, 1.178], [0.0, 4.442, 1.963], [1.923, 1.11, 1.963], [3.846, 4.442, 1.963], [5.77, 1.11, 1.963], [0.0, 4.442, 4.318], [1.923, 1.11, 4.318], [3.846, 4.442, 4.318], [5.77, 1.11, 4.318], [1.923, 5.552, 5.104], [3.846, 2.221, 5.104], [-1.923, 5.552, 5.104], [0.0, 2.221, 5.104], [3.842, 2.222, 7.403], [-0.005, 2.223, 7.403], [-1.928, 5.559, 7.544], [1.918, 5.559, 7.544], [5.764, 3.27, 8.231], [1.918, 3.271, 8.231], [3.841, 0.057, 8.287], [-0.006, 0.057, 8.287], [1.913, 2.558, 10.476], [5.759, 2.559, 10.476], [3.835, 0.664, 10.58], [-0.012, 0.664, 10.58], [3.834, 2.816, 11.807], [-0.012, 2.816, 11.807], [1.911, 0.758, 11.815], [5.758, 0.758, 11.815], [1.912, 4.519, 11.908], [-1.934, 4.519, 11.907], [-0.012, 5.767, 12.209], [3.835, 5.767, 12.209], [3.834, 1.011, 13.587], [-0.013, 1.011, 13.587], [5.756, 2.566, 13.754], [1.91, 2.566, 13.752], [-1.936, 5.978, 13.887], [1.911, 5.978, 13.888], [3.834, 4.203, 14.052], [-0.013, 4.203, 14.052], [1.911, 0.96, 15.661], [5.758, 0.96, 15.663], [3.835, 6.12, 15.636], [-0.012, 6.12, 15.636], [1.911, 4.24, 15.62], [-1.936, 4.242, 15.623], [-0.011, 2.405, 15.658], [3.836, 2.405, 15.658], [-0.012, 4.268, 17.226], [3.835, 4.268, 17.226], [1.911, 2.604, 17.481], [5.758, 2.604, 17.484], [1.91, 5.914, 17.454], [-1.936, 5.921, 17.457], [-0.011, 0.926, 17.714], [3.834, 0.926, 17.714], [1.912, 4.265, 19.294], [-1.934, 4.273, 19.294], [-0.012, 2.794, 19.3], [3.836, 2.794, 19.3], [5.758, 0.916, 19.294], [1.911, 0.93, 19.305], [-0.01, 5.73, 19.296], [3.834, 5.73, 19.296], [3.831, 0.925, 20.875], [-0.007, 0.925, 20.875], [1.911, 5.908, 21.13], [-1.935, 5.91, 21.13], [5.757, 2.604, 21.101], [1.911, 2.624, 21.137], [-0.002, 4.266, 21.379], [3.826, 4.266, 21.378], [5.759, 0.943, 22.898], [1.912, 0.922, 22.948], [-0.012, 6.14, 22.964], [3.836, 6.139, 22.965], [-1.936, 4.241, 22.944], [1.912, 4.317, 23.017], [3.828, 2.367, 22.925], [-0.002, 2.367, 22.925]]}, "structure_relaxed_in_r2scan": {"lattice_angstrom": [[7.693, 0.0, 0.0], [-3.846, 6.662, 0.0], [3.842, -1.486, 39.022]], "species": ["Ga", "Ga", "Ni", "Ni", "Ni", "Ni", "Ga", "Ga", "Si", "Si", "Ni", "Ni", "Ni", "Ni", "Ni", "Ni", "Si", "Si", "Si", "Si", "Si", "Si", "Si", "Si", "Si", "Si", "Si", "Si", "Si", "Si", "Si", "Si", "Si", "Si", "Si", "Si", "Si", "Si", "Si", "Si", "Si", "Si", "Si", "Si", "Si", "Si", "Si", "Si", "Si", "Si", "Si", "Si", "Si", "Si", "Si", "Si", "Si", "Si", "Si", "Si", "Si", "Si", "Si", "Si", "Si", "Si", "Si", "Si", "Si", "Si", "Si", "Si", "Si", "Si", "Ni", "Ni", "Ni", "Ni", "Ga", "Ga", "Ni", "Ni", "Ga", "Ga", "Ni", "Ni", "Ni", "Ni", "Ga", "Ga", "Ga", "Ga", "Ni", "Ni", "Ni", "Ni", "Ni", "Ni", "Ga", "Ga", "Ni", "Ni", "Ni", "Ni", "Ga", "Ga", "Ga", "Ga", "Ni", "Ni", "Ni", "Ni", "Ni", "Ni", "Ga", "Ga", "Ni", "Ni", "Ni", "Ni", "Ga", "Ga", "Ga", "Ga", "Ni", "Ni", "Ni", "Ni", "Ni", "Ni"], "cartesian_positions_angstrom": [[3.8, 5.683, -14.558], [0.039, 5.694, -14.566], [5.774, 0.734, -14.228], [-1.916, 4.122, -14.219], [1.909, 3.991, -14.28], [1.934, 0.958, -14.163], [3.852, 2.474, -13.864], [-0.003, 2.456, -13.868], [-1.922, 5.846, -12.764], [1.93, 5.512, -12.554], [-0.176, 0.311, -12.472], [4.039, 0.313, -12.479], [5.774, 2.493, -12.304], [3.927, 4.503, -11.873], [-0.076, 4.494, -11.887], [1.927, 1.192, -11.522], [3.891, 2.227, -11.157], [-0.041, 2.216, -11.144], [1.925, 3.547, -10.752], [-1.921, 3.905, -10.506], [-0.639, 6.245, -10.451], [-3.172, 6.236, -10.444], [1.924, 3.399, -8.344], [-1.922, 3.365, -8.232], [-3.802, 6.638, -8.22], [-0.022, 6.642, -8.224], [5.778, 1.108, -7.534], [1.931, 1.172, -7.476], [3.836, 4.436, -7.426], [0.01, 4.436, -7.427], [1.923, 1.11, -5.104], [0.0, 4.442, -5.104], [5.77, 1.11, -5.104], [3.846, 4.442, -5.104], [3.846, 2.221, -4.318], [1.923, 5.552, -4.318], [0.0, 2.221, -4.318], [-1.923, 5.552, -4.318], [3.846, 2.221, -1.963], [1.923, 5.552, -1.963], [0.0, 2.221, -1.963], [-1.923, 5.552, -1.963], [-1.923, 3.331, -1.178], [-3.846, 6.662, -1.178], [1.923, 3.331, -1.178], [0.0, 6.662, -1.178], [-1.923, 3.331, 1.178], [-3.846, 6.662, 1.178], [1.923, 3.331, 1.178], [0.0, 6.662, 1.178], [0.0, 4.442, 1.963], [1.923, 1.11, 1.963], [3.846, 4.442, 1.963], [5.77, 1.11, 1.963], [0.0, 4.442, 4.318], [1.923, 1.11, 4.318], [3.846, 4.442, 4.318], [5.77, 1.11, 4.318], [1.923, 5.552, 5.104], [3.846, 2.221, 5.104], [-1.923, 5.552, 5.104], [0.0, 2.221, 5.104], [3.85, 2.221, 7.401], [0.004, 2.222, 7.402], [-1.929, 5.558, 7.544], [1.919, 5.558, 7.544], [5.771, 3.271, 8.243], [1.925, 3.271, 8.243], [3.84, 0.062, 8.288], [-0.007, 0.062, 8.288], [1.921, 2.541, 10.492], [5.768, 2.541, 10.493], [3.84, 0.654, 10.581], [-0.007, 0.655, 10.581], [3.842, 2.831, 11.805], [-0.004, 2.831, 11.804], [1.919, 0.753, 11.835], [5.765, 0.753, 11.836], [1.914, 4.533, 11.896], [-1.932, 4.531, 11.896], [-0.01, 5.762, 12.223], [3.837, 5.761, 12.221], [3.835, 1.022, 13.574], [-0.012, 1.022, 13.574], [5.757, 2.567, 13.732], [1.911, 2.567, 13.73], [-1.94, 5.977, 13.907], [1.906, 5.976, 13.909], [3.834, 4.206, 14.062], [-0.013, 4.204, 14.063], [1.905, 0.972, 15.66], [5.752, 0.973, 15.661], [3.841, 6.139, 15.646], [-0.005, 6.14, 15.647], [1.908, 4.232, 15.617], [-1.938, 4.234, 15.619], [-0.032, 2.399, 15.665], [3.815, 2.399, 15.664], [-0.016, 4.272, 17.214], [3.832, 4.272, 17.214], [1.903, 2.605, 17.487], [5.75, 2.606, 17.491], [1.909, 5.919, 17.45], [-1.938, 5.921, 17.455], [-0.014, 0.929, 17.729], [3.829, 0.932, 17.728], [1.908, 4.265, 19.296], [-1.938, 4.271, 19.304], [-0.007, 2.805, 19.3], [3.838, 2.807, 19.301], [5.753, 0.919, 19.294], [1.908, 0.93, 19.304], [-0.024, 5.722, 19.292], [3.822, 5.72, 19.292], [3.829, 0.924, 20.869], [-0.01, 0.925, 20.871], [1.907, 5.906, 21.123], [-1.935, 5.923, 21.131], [5.757, 2.597, 21.105], [1.91, 2.611, 21.133], [-0.002, 4.261, 21.388], [3.824, 4.265, 21.391], [5.76, 0.914, 22.908], [1.914, 0.922, 22.978], [-0.006, 6.146, 22.976], [3.854, 6.15, 22.974], [-1.927, 4.252, 22.933], [1.912, 4.321, 23.006], [3.821, 2.352, 22.923], [-0.012, 2.349, 22.933]]}}, {"contact_face": "(001)", "contact_strains_percent": [3.4, -0.4], "area_angstrom2": 51.3, "formula": "Ga25Ni47Si59", "electron_barrier_eV": 0.55, "hole_barrier_eV": 0.57, "interface_energy_J_per_m2": 0.52, "rough_electron_barriers_at_the_semiconductors_upper_and_lower_faces_from_the_field_in_its_middle_eV": [0.49, 0.61], "depth_of_the_deepest_atom_whose_bonding_differs_from_the_bulks_angstrom": 3.9, "k_mesh": [4, 4, 1], "largest_force_eV_per_angstrom": 0.113, "relaxation_settled": true, "thickest_mixed_layer_angstrom": 2.2, "contact_atoms": 72, "contact_atoms_over_3.6_angstrom_from_the_semiconductors": 42, "structure_from_the_learned_potential": {"lattice_angstrom": [[0.0, 6.662, 0.0], [-7.693, 0.0, 0.0], [-1.864, 3.021, 38.627]], "species": ["Ni", "Ni", "Ga", "Ga", "Ni", "Ga", "Ga", "Ni", "Si", "Ni", "Ni", "Ni", "Ni", "Ni", "Ni", "Ga", "Si", "Si", "Si", "Si", "Si", "Si", "Ni", "Si", "Si", "Si", "Si", "Si", "Si", "Si", "Si", "Si", "Si", "Si", "Si", "Si", "Si", "Si", "Si", "Si", "Si", "Si", "Si", "Si", "Si", "Si", "Si", "Si", "Si", "Si", "Si", "Si", "Si", "Si", "Si", "Si", "Si", "Si", "Si", "Si", "Si", "Si", "Si", "Si", "Si", "Si", "Si", "Si", "Si", "Si", "Si", "Ni", "Si", "Si", "Si", "Si", "Ga", "Ni", "Ga", "Ni", "Ni", "Ni", "Ni", "Ni", "Ga", "Ga", "Ni", "Ni", "Ga", "Ga", "Ni", "Ni", "Ni", "Ni", "Ni", "Ni", "Ni", "Ga", "Ga", "Ga", "Ga", "Ni", "Ni", "Ga", "Ga", "Ni", "Ni", "Ni", "Ni", "Ni", "Ni", "Ni", "Ni", "Ga", "Ga", "Ga", "Ga", "Ni", "Ni", "Ga", "Ga", "Ni", "Ni", "Ni", "Ni", "Ni", "Ni", "Ni", "Ni", "Ga", "Ga"], "cartesian_positions_angstrom": [[-1.919, 1.274, -14.158], [-5.764, 1.465, -14.091], [-0.278, 3.17, -14.06], [-3.554, 3.171, -14.06], [-5.764, 4.726, -14.011], [-7.498, 6.442, -13.946], [-4.028, 6.442, -13.946], [-1.917, 5.17, -13.637], [-5.765, 3.055, -12.542], [-1.912, 3.026, -12.203], [-7.45, 1.576, -12.11], [-4.07, 1.58, -12.115], [-5.759, 6.409, -11.982], [-7.498, 4.489, -11.944], [-4.03, 4.479, -11.938], [-1.913, 0.648, -11.954], [-1.918, 5.035, -11.189], [-3.943, 6.491, -10.584], [-7.575, 6.492, -10.58], [-5.764, 4.671, -10.436], [-0.455, 2.864, -10.388], [-3.366, 2.855, -10.386], [-5.754, 2.39, -10.356], [-1.916, 3.244, -8.401], [-5.763, 3.413, -8.274], [-3.835, 6.633, -8.246], [-0.001, 6.635, -8.244], [-5.764, 1.116, -7.506], [-1.92, 1.086, -7.465], [-3.8, 4.429, -7.441], [-0.034, 4.431, -7.442], [-5.77, 1.11, -5.104], [0.0, 4.442, -5.104], [-1.923, 1.11, -5.104], [-3.846, 4.442, -5.104], [-3.846, 2.221, -4.318], [-5.77, 5.552, -4.318], [0.0, 2.221, -4.318], [-1.923, 5.552, -4.318], [-3.846, 2.221, -1.963], [-5.77, 5.552, -1.963], [0.0, 2.221, -1.963], [-1.923, 5.552, -1.963], [-1.923, 3.331, -1.178], [-3.846, 6.662, -1.178], [-5.77, 3.331, -1.178], [0.0, 6.662, -1.178], [-1.923, 3.331, 1.178], [-3.846, 6.662, 1.178], [-5.77, 3.331, 1.178], [0.0, 6.662, 1.178], [0.0, 4.442, 1.963], [-1.923, 1.11, 1.963], [-3.846, 4.442, 1.963], [-5.77, 1.11, 1.963], [0.0, 4.442, 4.318], [-1.923, 1.11, 4.318], [-3.846, 4.442, 4.318], [-5.77, 1.11, 4.318], [-5.77, 5.552, 5.104], [0.0, 2.221, 5.104], [-1.923, 5.552, 5.104], [-3.846, 2.221, 5.104], [-7.692, 2.192, 7.39], [-3.838, 2.145, 7.46], [-5.771, 5.52, 7.497], [-1.947, 5.545, 7.531], [-5.77, 3.263, 8.154], [-1.908, 3.282, 8.168], [-7.715, 0.05, 8.311], [-3.875, 6.631, 8.402], [-5.976, 6.158, 9.786], [-1.696, 3.023, 10.456], [-5.887, 3.094, 10.467], [-7.612, 0.877, 10.663], [-3.799, 6.496, 10.851], [-7.615, 5.162, 11.389], [-1.969, 0.982, 11.691], [-3.765, 2.803, 11.747], [-2.323, 4.88, 11.708], [-5.555, 1.077, 11.742], [-5.17, 4.858, 11.734], [-7.639, 2.795, 11.818], [-7.633, 0.861, 13.457], [-1.651, 2.789, 13.617], [-5.911, 2.803, 13.611], [-3.776, 1.328, 13.659], [-7.63, 4.626, 13.706], [-2.063, 6.158, 13.696], [-5.5, 6.162, 13.7], [-3.779, 4.311, 13.743], [-7.627, 2.764, 15.434], [-3.782, 6.144, 15.474], [-5.703, 4.443, 15.489], [-1.874, 1.155, 15.485], [-1.862, 4.445, 15.486], [-5.69, 1.16, 15.484], [-7.628, 6.204, 15.46], [-3.78, 2.785, 15.516], [-2.082, 6.133, 17.298], [-5.95, 2.807, 17.314], [-7.63, 4.63, 17.27], [-3.782, 1.279, 17.336], [-5.482, 6.133, 17.297], [-1.614, 2.806, 17.312], [-7.629, 0.993, 17.314], [-3.782, 4.332, 17.306], [-7.628, 2.811, 19.137], [-3.781, 6.117, 19.139], [-5.708, 4.478, 19.134], [-1.859, 1.132, 19.129], [-1.855, 4.476, 19.134], [-5.704, 1.13, 19.129], [-7.627, 6.122, 19.124], [-3.781, 2.837, 19.134], [-2.092, 6.137, 20.963], [-5.93, 2.808, 20.947], [-7.629, 4.632, 20.965], [-3.782, 1.288, 20.921], [-5.471, 6.137, 20.964], [-1.633, 2.808, 20.948], [-7.628, 0.978, 20.946], [-3.781, 4.29, 21.019], [-7.627, 2.8, 22.757], [-3.781, 6.201, 22.789], [-5.71, 4.473, 22.772], [-1.816, 1.157, 22.782], [-1.852, 4.473, 22.774], [-5.745, 1.158, 22.784], [-7.626, 6.141, 22.81], [-3.78, 2.653, 22.817]]}, "structure_relaxed_in_r2scan": {"lattice_angstrom": [[0.0, 6.662, 0.0], [-7.693, 0.0, 0.0], [-1.866, 3.037, 38.662]], "species": ["Ni", "Ni", "Ga", "Ga", "Ni", "Ga", "Ga", "Ni", "Si", "Ni", "Ni", "Ni", "Ni", "Ni", "Ni", "Ga", "Si", "Si", "Si", "Si", "Si", "Si", "Ni", "Si", "Si", "Si", "Si", "Si", "Si", "Si", "Si", "Si", "Si", "Si", "Si", "Si", "Si", "Si", "Si", "Si", "Si", "Si", "Si", "Si", "Si", "Si", "Si", "Si", "Si", "Si", "Si", "Si", "Si", "Si", "Si", "Si", "Si", "Si", "Si", "Si", "Si", "Si", "Si", "Si", "Si", "Si", "Si", "Si", "Si", "Si", "Si", "Ni", "Si", "Si", "Si", "Si", "Ga", "Ni", "Ga", "Ni", "Ni", "Ni", "Ni", "Ni", "Ga", "Ga", "Ni", "Ni", "Ga", "Ga", "Ni", "Ni", "Ni", "Ni", "Ni", "Ni", "Ni", "Ga", "Ga", "Ga", "Ga", "Ni", "Ni", "Ga", "Ga", "Ni", "Ni", "Ni", "Ni", "Ni", "Ni", "Ni", "Ni", "Ga", "Ga", "Ga", "Ga", "Ni", "Ni", "Ga", "Ga", "Ni", "Ni", "Ni", "Ni", "Ni", "Ni", "Ni", "Ni", "Ga", "Ga"], "cartesian_positions_angstrom": [[-1.916, 1.252, -14.235], [-5.761, 1.433, -14.131], [-0.293, 3.136, -14.086], [-3.538, 3.137, -14.087], [-5.762, 4.731, -14.066], [-7.505, 6.435, -13.961], [-4.017, 6.434, -13.959], [-1.914, 5.142, -13.69], [-5.761, 3.056, -12.606], [-1.916, 3.002, -12.257], [-7.423, 1.59, -12.077], [-4.1, 1.592, -12.074], [-5.761, 6.401, -12.048], [-7.478, 4.439, -11.921], [-4.043, 4.442, -11.927], [-1.915, 0.651, -12.023], [-1.914, 5.025, -11.284], [-3.928, 6.46, -10.622], [-7.593, 6.46, -10.622], [-5.76, 4.772, -10.394], [-0.494, 2.86, -10.38], [-3.339, 2.864, -10.38], [-5.764, 2.551, -10.37], [-1.919, 3.246, -8.362], [-5.765, 3.415, -8.237], [-3.835, 6.616, -8.264], [-0.003, 6.617, -8.264], [-5.766, 1.103, -7.516], [-1.92, 1.074, -7.466], [-3.803, 4.42, -7.428], [-0.036, 4.42, -7.429], [-5.77, 1.11, -5.104], [0.0, 4.442, -5.104], [-1.923, 1.11, -5.104], [-3.846, 4.442, -5.104], [-3.846, 2.221, -4.318], [-5.77, 5.552, -4.318], [0.0, 2.221, -4.318], [-1.923, 5.552, -4.318], [-3.846, 2.221, -1.963], [-5.77, 5.552, -1.963], [0.0, 2.221, -1.963], [-1.923, 5.552, -1.963], [-1.923, 3.331, -1.178], [-3.846, 6.662, -1.178], [-5.77, 3.331, -1.178], [0.0, 6.662, -1.178], [-1.923, 3.331, 1.178], [-3.846, 6.662, 1.178], [-5.77, 3.331, 1.178], [0.0, 6.662, 1.178], [0.0, 4.442, 1.963], [-1.923, 1.11, 1.963], [-3.846, 4.442, 1.963], [-5.77, 1.11, 1.963], [0.0, 4.442, 4.318], [-1.923, 1.11, 4.318], [-3.846, 4.442, 4.318], [-5.77, 1.11, 4.318], [-5.77, 5.552, 5.104], [0.0, 2.221, 5.104], [-1.923, 5.552, 5.104], [-3.846, 2.221, 5.104], [-7.688, 2.211, 7.381], [-3.836, 2.155, 7.458], [-5.773, 5.528, 7.5], [-1.952, 5.558, 7.544], [-5.77, 3.268, 8.157], [-1.902, 3.289, 8.175], [-7.714, 0.069, 8.302], [-3.882, 6.646, 8.42], [-5.97, 6.161, 9.783], [-1.696, 3.039, 10.464], [-5.868, 3.084, 10.461], [-7.606, 0.888, 10.618], [-3.8, 6.498, 10.9], [-7.618, 5.136, 11.368], [-1.93, 0.966, 11.694], [-3.761, 2.824, 11.736], [-2.29, 4.901, 11.727], [-5.576, 1.07, 11.761], [-5.213, 4.866, 11.752], [-7.629, 2.763, 11.818], [-7.622, 0.874, 13.49], [-1.654, 2.786, 13.614], [-5.902, 2.806, 13.612], [-3.769, 1.341, 13.651], [-7.634, 4.602, 13.701], [-2.072, 6.162, 13.705], [-5.482, 6.16, 13.706], [-3.775, 4.293, 13.758], [-7.627, 2.755, 15.446], [-3.78, 6.146, 15.48], [-5.708, 4.44, 15.496], [-1.855, 1.151, 15.485], [-1.856, 4.443, 15.493], [-5.71, 1.155, 15.477], [-7.628, 6.179, 15.458], [-3.781, 2.764, 15.524], [-2.086, 6.127, 17.296], [-5.943, 2.798, 17.314], [-7.628, 4.61, 17.268], [-3.783, 1.268, 17.347], [-5.478, 6.132, 17.291], [-1.62, 2.803, 17.312], [-7.63, 0.991, 17.313], [-3.783, 4.332, 17.299], [-7.629, 2.812, 19.136], [-3.782, 6.104, 19.141], [-5.706, 4.474, 19.128], [-1.862, 1.126, 19.12], [-1.859, 4.471, 19.134], [-5.703, 1.125, 19.124], [-7.629, 6.114, 19.114], [-3.782, 2.839, 19.134], [-2.082, 6.138, 20.965], [-5.938, 2.8, 20.945], [-7.628, 4.638, 20.958], [-3.782, 1.277, 20.907], [-5.482, 6.135, 20.967], [-1.625, 2.797, 20.946], [-7.628, 0.967, 20.93], [-3.783, 4.302, 21.013], [-7.628, 2.792, 22.746], [-3.782, 6.203, 22.776], [-5.712, 4.456, 22.758], [-1.827, 1.158, 22.79], [-1.851, 4.458, 22.755], [-5.736, 1.159, 22.788], [-7.628, 6.144, 22.821], [-3.781, 2.652, 22.802]]}}], "notes_on_the_results": {"notes": ["in 1 of its 2 cells the two crystals have mixed, so the interface isn't abrupt: the barrier there is that of the mixed layer found, and not of the contact's own crystal and face, and the interface energy includes the heat of that reaction, as far as this thin cell and short search let it go", "the search could add or remove atoms at the chemical potentials given, as if from a reservoir, and the interface energy includes what that gained; had the two crystals been their only source, with pure elements left over, the same cells would give 0.65 J/m², or less if those elements reacted in turn"]}, "run_times": ["structure search with the learned potential PET-MAD, 2 runs (130 to 131 atoms): 588 s each on 16 vCPUs (Intel Xeon).", "r²SCAN relaxation in our DFT code, 2 runs (130 to 131 atoms): 87 to 107 s each on 16 vCPUs (AMD EPYC, Intel Xeon).", "r²SCAN single point in our DFT code (130 atoms): 624 s on 16 vCPUs (AMD EPYC).", "r²SCAN single point in our DFT code (131 atoms): 158 s on 16 vCPUs (AMD EPYC)."]}